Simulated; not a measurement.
{"material": "amorphous Ge₄₄As₈Se₃₁Te₁₇", "nominal_atomic_percent": {"As": 8.0, "Ge": 44.0, "Se": 31.0, "Te": 17.0}, "how_its_cells_were_made": "A learned potential (a NEP) cooled 6 melts of about 100 atoms (starting temperature 1200 K) at 0.7 K/ps, under 0.3 GPa, and another, PET-MAD, annealed them. VASP, in r²SCAN+rVV10 without spin, then relaxed each glass's atoms and volume at 0 K. The melts were cooled under a load, which was chosen to bring six trial glasses near their measured densities. So fast a quench leaves more disorder than a real glass has, and the composition may really crystallise or unmix.", "cell": "Number 2 of 6. One cell's values scatter about the glass's.", "atoms_in_the_cell": {"As": 8, "Ge": 44, "Se": 31, "Te": 17}, "structure": {"method": "A learned potential's quench, last relaxed in r²SCAN+rVV10 by our DFT code.", "cubic_cell_side_angstrom": 14.104, "positions_angstrom": {"As": [[12.78, 13.55, 2.01], [8.4, 9.76, 13.66], [5.69, 12.87, 4.79], [9.3, 12.52, 6.41], [12.9, 13.11, 4.45], [7.42, 11.23, 5.44], [8.77, 4.76, 10.41], [10.32, 13.87, 1.71]], "Ge": [[10.03, 1.59, 8.57], [7.92, 13.68, 13.44], [1.5, 8.07, 13.4], [11.82, 5.1, 3.78], [1.88, 4.36, 11.43], [4.27, 4.05, 3.68], [13.53, 8.75, 6.17], [4.34, 7.86, 10.01], [10.06, 2.25, 0.69], [4.43, 10.79, 4.11], [10.39, 4.19, 8.63], [3.9, 1.86, 10.33], [4.7, 12.6, 0.68], [4.87, 8.64, 5.3], [2.35, 8.07, 5.18], [1.74, 11.56, 6.95], [0.47, 2.68, 8.29], [1.11, 5.42, 2.84], [10.82, 6.22, 7.28], [8.79, 7.78, 0.96], [5.38, 2.6, 0.92], [11.58, 0.92, 5.24], [11.71, 5.5, 1.33], [12.86, 10.24, 12.83], [2.31, 13.93, 6.94], [1.49, 10.11, 10.18], [13.38, 3.34, 13.28], [5.82, 7.46, 3.36], [10.99, 11.55, 4.84], [7.66, 10.84, 2.81], [12.76, 2.9, 4.3], [7.29, 10.77, 9.99], [5.59, 1.1, 8.54], [0.67, 2.89, 5.79], [7.21, 4.14, 1.92], [8.86, 7.19, 10.25], [10.46, 9.7, 12.28], [4.73, 13.44, 7.02], [4.44, 7.23, 1.23], [6.68, 12.55, 11.64], [6.38, 9.44, 7.18], [12.6, 3.53, 9.67], [6.61, 4.52, 9.22], [1.33, 11.5, 13.91]], "Se": [[10.72, 4.34, 13.63], [10.2, 12.97, 13.58], [13.95, 8.59, 11.41], [4.52, 13.17, 12.45], [10.13, 11.31, 2.6], [2.3, 7.66, 2.61], [13.06, 6.78, 7.64], [12.12, 0.72, 7.51], [4.63, 10.37, 1.71], [11.23, 9.25, 5.3], [11.14, 7.81, 1.26], [9.95, 5.66, 5.09], [2.25, 8.12, 8.79], [1.21, 0.48, 8.94], [13.66, 5.06, 11.27], [13.84, 10.05, 0.92], [6.73, 13.58, 1.51], [7.47, 5.95, 0.27], [13.95, 5.53, 0.5], [13.47, 6.77, 3.96], [9.21, 3.22, 2.78], [5.56, 3.52, 11.11], [8.12, 8.27, 3.24], [5.43, 6.41, 8.29], [3.79, 4.72, 1.42], [13.85, 12.36, 12.3], [1.7, 0.92, 4.95], [10.77, 7.45, 11.6], [6.41, 5.18, 4.15], [2.94, 10.06, 12.87], [4.92, 1.84, 3.32]], "Te": [[13.68, 10.81, 8.14], [6.98, 8.6, 11.69], [13.69, 1.94, 2.07], [2.29, 13.44, 1.32], [9.32, 8.3, 7.89], [1.99, 2.33, 12.96], [1.75, 10.77, 4.43], [2.71, 3.97, 8.96], [11.53, 1.54, 10.92], [2.59, 4.78, 5.57], [7.66, 0.08, 9.78], [3.41, 6.37, 12.16], [6.71, 2.98, 7.11], [4.15, 11.12, 8.18], [8.04, 2.13, 13.1], [8.98, 0.58, 4.96], [9.92, 11.36, 10.37]]}}, "density": {"method": "The volume that VASP's r²SCAN+rVV10 gave after the learned potential's quench.", "known_error": "It was about 4% under the measured density in 32 chalcogenide glasses and films.", "g_per_cm3": 4.98}, "thermal_conductivity": {"method": "Calculated by the harmonic theory of Allen and Feldman, in r²SCAN+rVV10 without spin, by our plane-wave PAW DFT code. That relaxed the cell's atoms again at its volume, to 0.003 eV/Å, and found its force constants by perturbation theory, at 300 eV and Γ. They were interpolated to 4×4×4 wavevectors, with the long-ranged forces of the Born charges. A mode's diffusivity sums its couplings to the others by the heat flux, and we gave that sum's delta function a Gaussian's standard deviation of 0.4 meV, which is four spacings of the lower half of the modes. The modes have Bose–Einstein statistics, and the structure is frozen at every temperature. Anharmonicity, the long free paths of sound waves, any electrons' heat and a film's interfaces are left out.", "known_error": "It usually reads low, and it failed its check on changes. For about 35 chalcogenide glasses and films at room temperature, it gave a median of about 0.75 of the measured value, and 0.6 to 1.15 for eight in ten. Most bulk selenides read about 0.7, as did Ge₂Sb₂Te₅, the best-measured film, while one laboratory's films and two Te-rich glasses mostly read high. It followed the changes among bulk Ge–Ga–Se glasses, but among like tellurides it did worse than assuming none. Other temperatures are unchecked, and many such glasses soften or crystallise below 600 K.", "at_300_k_w_per_m_k": 0.179, "along_x_y_and_z_at_300_k_w_per_m_k": [0.203, 0.186, 0.148], "by_temperature_w_per_m_k": {"100 K": 0.161, "150 K": 0.171, "200 K": 0.176, "250 K": 0.178, "300 K": 0.179, "400 K": 0.18, "500 K": 0.181, "600 K": 0.181}}, "dielectric_response": {"method": "Perturbation theory in r²SCAN+rVV10 by our DFT code, on one shifted k-point, with the ions' part from the harmonic modes at Γ. One soft mode can dominate that part in a cell.", "known_error": "These weren't checked against measurements, and defect levels in a quenched cell's gap can inflate them. In 99 chalcogenide cells the electronic constant was a median 6% above that of a method in VASP, and the static one 9%. In this cell, the program warned that the k-points may be too few for this response.", "electronic_dielectric_constant": 12.7, "static_dielectric_constant": 20.5, "mean_born_charges_e": {"As": -0.23, "Ge": 1.88, "Se": -1.96, "Te": -1.18}}, "run_times": ["r²SCAN+rVV10 relaxation, perturbation theory with a field and Allen–Feldman sums in our DFT code (100 atoms): 910 s on 16 vCPUs (AMD EPYC)."]}